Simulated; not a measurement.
{"formula": "Ba2ZnTeO6", "space_group": "Fm-3m", "property": "surface energy and band edges", "of": {"face": "(1 0 0)", "termination": "half a plane of Ba, with O at 0.09 Å beneath it as cut"}, "method": {"name": "r²SCAN on a slab, with HSE06 for the band edges that are marked so", "program": "dft", "known_error": "In our tests on ten faces, ionisation energies were on average 0.4 eV off in HSE06 and 0.8 in r²SCAN, and up to 1.1 and 1.7 too low (MgO), and seven faces' affinities 0.3 and 0.4 eV off on average, and up to 0.9 and 1.2; the surface energy is untested."}, "notes": ["The band edges are the crystal's own, and leave out the face's states in the gap.", "The cut leaves half of one plane on each side, and a face that ends in a whole plane can have very different values.", "The cut breaks 36.2 Ba–O (2.88 Å) and 6.0 Zn–O (2.13 Å) bonds per nm², for the two new faces together.", "The slab is bare and stoichiometric. A learned potential (PET-OMat) chose its cut and starting positions, from which r²SCAN relaxed it, with its middle held. A reconstruction may have been missed.", "The values leave out spin–orbit coupling.", "The remaining notes are on the crystal's structure and ground state.", "The gap of an oxide of Zn, Cd, In or tetravalent Sn in r²SCAN is often half the real one."], "structure": {"cell": {"a": 8.148}, "sites": [["Ba", "8c", 0.25, 0.25, 0.25], ["Zn", "4a", 0, 0, 0], ["Te", "4b", 0.5, 0.5, 0.5], ["O", "24e", 0.2617, 0, 0]], "relaxed_in": "r²SCAN", "starting_structure": "a calculated one from the Materials Project", "slab": {"atoms": 50, "thickness_A": 20.4, "surface_cell": {"a": 5.76, "b": 5.76, "gamma": 90.0}}}, "values": {"surface_energy_J_per_m2": 1.19, "ionisation_energy_eV": 4.28, "electron_affinity_eV": 2.73, "ionisation_energy_hse06_eV": 5.03, "electron_affinity_hse06_eV": 2.42, "gap_at_face_eV": 1.24, "filled_surface_states_above_valence_top_eV": 0.32, "tensile_surface_stress_averaged_over_directions_N_per_m": 2.7, "outer_atoms_move_out_from_slab_middle_A": {"Ba": -0.2}}, "ground_state": {"method": "r²SCAN", "program": "dft", "energy_above_hull_meV_per_atom": 0, "magnetic_order": "none"}, "notes_on_the_results": {"notes": ["Another cut of this face gives 1.22 J/m², as the mean of its two sides."]}, "run_times": {"this_property": ["The learned potential PET-OMat, first guess at the structure, which DFT may not use (10 atoms): 10 s on 4 vCPUs (AMD EPYC).", "The learned potential PET-OMat, screening and relaxations of candidate slabs, 3 runs (at most 128 atoms): from 49 s (1 face) to 6.8 min (7 faces) on 16 vCPUs, summing to 8.6 min.", "r²SCAN relaxation in a fixed cell, 8 runs (cell with vacuum): from 13 s (30 atoms, 9 k-points, 4 steps) to 73 s (100 atoms, 6 k-points, 7 steps) on 16 vCPUs (AMD EPYC), summing to 3.7 min.", "r²SCAN single point, 6 runs (cell with vacuum): from 19 s (50 atoms, 25 k-points) to 50 s (100 atoms, 12 k-points) on 16 vCPUs (AMD EPYC), summing to 2.8 min.", "r²SCAN single point, 11 runs: from 12 s (10 atoms, 96 k-points) to 67 s (50 atoms, 16 k-points, cell with vacuum) on 4 vCPUs (AMD EPYC), summing to 5.8 min.", "r²SCAN single point with band energies, 4 runs (cell with vacuum): from 35 s (50 atoms, 25 k-points, bands at 17 k-points) to 2.1 min (100 atoms, 12 k-points, bands at 18 k-points) on 16 vCPUs (AMD EPYC), summing to 4.5 min.", "r²SCAN single point with band energies (10 atoms, 4×4×4 k-mesh, bands at 1 k-point): 6 s on 4 vCPUs (AMD EPYC).", "HSE06 single point (10 atoms, 4×4×4 k-mesh): 10 s on 16 vCPUs (AMD EPYC).", "HSE06 single point, 4 runs (cell with vacuum): from 2.3 min (30 atoms, 9 k-points) to 23 min (60 atoms, 6 k-points) on 16 vCPUs (AMD EPYC), summing to 36 min.", "Together these used 15 vCPU-hours.", "These runs were for 4 cuts of its faces together."]}}